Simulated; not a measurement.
{"series": "GaN with 4 X on cation sites, in a cell of 48 formula units, as a film at +1% strain", "what_changes": "the element X", "about": "These values are gathered from the members' own records, and the series may have further members that aren't given here. A pair of members is compared in the methods that have both. The methods disagree on it if two put it in opposite orders, each by more than any stated margin, and it's otherwise too close to tell if one is within that margin. Signs are counted likewise. A percentage is null where the mean size is within the margin. Agreement between methods doesn't show that they're right.", "quantities": [{"quantity": "the wurtzite phase's gap, in eV", "methods_and_checks": ["DFT, from structures that the learned potential PET-MAD proposed. Each semilocal functional has its own relaxations, and any other method is a single point on those of r²SCAN+rVV10. A film is a bulk cell, strained from its own composition's stress-free wurtzite phase. The gap counts a defect's level. The nearest checks against measurements follow. The HSE06 gap, against AlScN, AlBN, AlYN and ZnMgO films: 12% off on 13 values (mark 10%); the changes are 39% off; 7 of 8 go the right way. This missed our marks."], "members": [{"member": "Sc", "r²SCAN+rVV10": 2.41, "r²SCAN": 2.41, "PBEsol": 1.96, "LDA": 2.19, "HSE06": 3.28}, {"member": "B", "r²SCAN+rVV10": 2.5, "r²SCAN": 2.49, "PBEsol": 2.03, "LDA": 2.27, "HSE06": 3.39}, {"member": "Y", "r²SCAN+rVV10": 2.2, "r²SCAN": 2.2, "PBEsol": 1.76, "LDA": 1.98, "HSE06": 3.06}, {"member": "Gd", "r²SCAN+rVV10": 2.18, "r²SCAN": 2.17, "PBEsol": 1.74, "LDA": 1.96, "HSE06": 3.03}, {"member": "La", "r²SCAN+rVV10": 1.84, "r²SCAN": 1.84, "PBEsol": 1.4, "LDA": 1.58, "HSE06": 2.75}, {"member": "Lu", "r²SCAN+rVV10": 2.25, "r²SCAN": 2.25, "PBEsol": 1.8, "LDA": 2.04, "HSE06": 3.11}, {"member": "In", "r²SCAN+rVV10": 1.97, "r²SCAN": 1.96, "PBEsol": 1.53, "LDA": 1.75, "HSE06": 2.84}], "agreement": {"margin": 0.03, "all methods": {"on_each_member's_sign": {"agree": 7, "disagree": 0}, "on_each_pair's_order": {"agree": 20, "disagree": 0, "too_close_to_tell": 1}}, "r²SCAN against r²SCAN+rVV10": {"on_each_member's_sign": {"agree": 7, "disagree": 0}, "on_each_pair's_order": {"agree": 20, "disagree": 0, "too_close_to_tell": 1}, "mean_difference": -0.00429, "mean_absolute_difference_as_percent_of_the_mean_size": 0.2, "mean_absolute_difference_in_changes_between_members_as_percent_of_their_mean_size": 2.0}, "PBEsol against r²SCAN+rVV10": {"on_each_member's_sign": {"agree": 7, "disagree": 0}, "on_each_pair's_order": {"agree": 20, "disagree": 0, "too_close_to_tell": 1}, "mean_difference": -0.447, "mean_absolute_difference_as_percent_of_the_mean_size": 20.4, "mean_absolute_difference_in_changes_between_members_as_percent_of_their_mean_size": 4.1}, "LDA against r²SCAN+rVV10": {"on_each_member's_sign": {"agree": 7, "disagree": 0}, "on_each_pair's_order": {"agree": 20, "disagree": 0, "too_close_to_tell": 1}, "mean_difference": -0.226, "mean_absolute_difference_as_percent_of_the_mean_size": 10.3, "mean_absolute_difference_in_changes_between_members_as_percent_of_their_mean_size": 5.8}, "HSE06 against r²SCAN+rVV10": {"on_each_member's_sign": {"agree": 7, "disagree": 0}, "on_each_pair's_order": {"agree": 20, "disagree": 0, "too_close_to_tell": 1}, "mean_difference": 0.873, "mean_absolute_difference_as_percent_of_the_mean_size": 39.8, "mean_absolute_difference_in_changes_between_members_as_percent_of_their_mean_size": 8.5}}}, {"quantity": "the barrier to uniform reversal by the layered hexagonal structure, in meV per formula unit", "methods_and_checks": ["DFT, from structures that the learned potential PET-MAD proposed. Each semilocal functional has its own relaxations, and any other method is a single point on those of r²SCAN+rVV10. A film is a bulk cell, strained from its own composition's stress-free wurtzite phase. A barrier is its top over the starting state, so it leaves out the larger climb from any lower structure on the way. Barriers have no measured values. The nearest checks against measurements follow, for r²SCAN+rVV10. The steepest slope of a uniform reversal's energy against its polarisation, in stress-free cells, against alloy films' coercive fields: 4.0 times as large on 9 values (mark 50%). This missed our marks. In clamped AlScN it's 6 times. Films switch by nuclei and moving walls. That slope's relative changes, against those of coercive fields: the changes are 39% off; 12 of 14 go the right way. This met our marks."], "members": [{"member": "Sc", "r²SCAN+rVV10": 462.5, "r²SCAN": 460.5, "PBEsol": 438.9, "LDA": 458.6, "HSE06": 466.8}, {"member": "B", "r²SCAN+rVV10": 449.5, "r²SCAN": 439.4, "PBEsol": 435.1, "LDA": 460.5, "HSE06": 444.8}, {"member": "Y", "r²SCAN+rVV10": 461.3, "r²SCAN": 457.5, "PBEsol": 436.3, "LDA": 457.4, "HSE06": 463.0}, {"member": "Gd", "r²SCAN+rVV10": 467.6, "r²SCAN": 463.3, "PBEsol": 442.0, "LDA": 463.6, "HSE06": 470.0}, {"member": "La", "r²SCAN+rVV10": 470.7, "r²SCAN": 461.8, "PBEsol": 444.2, "LDA": 467.6, "HSE06": 468.4}, {"member": "Lu", "r²SCAN+rVV10": 465.2, "r²SCAN": 462.6, "PBEsol": 441.9, "LDA": 462.7, "HSE06": 471.1}, {"member": "In", "r²SCAN+rVV10": 518.3, "r²SCAN": 513.2, "PBEsol": 495.3, "LDA": 519.3, "HSE06": 520.2}], "agreement": {"margin": 2.0, "all methods": {"on_each_member's_sign": {"agree": 7, "disagree": 0}, "on_each_pair's_order": {"agree": 14, "disagree": 2, "too_close_to_tell": 5}}, "r²SCAN against r²SCAN+rVV10": {"on_each_member's_sign": {"agree": 7, "disagree": 0}, "on_each_pair's_order": {"agree": 16, "disagree": 0, "too_close_to_tell": 5}, "mean_difference": -5.26, "mean_absolute_difference_as_percent_of_the_mean_size": 1.1, "mean_absolute_difference_in_changes_between_members_as_percent_of_their_mean_size": 16.6}, "PBEsol against r²SCAN+rVV10": {"on_each_member's_sign": {"agree": 7, "disagree": 0}, "on_each_pair's_order": {"agree": 18, "disagree": 0, "too_close_to_tell": 3}, "mean_difference": -23.1, "mean_absolute_difference_as_percent_of_the_mean_size": 4.9, "mean_absolute_difference_in_changes_between_members_as_percent_of_their_mean_size": 18.8}, "LDA against r²SCAN+rVV10": {"on_each_member's_sign": {"agree": 7, "disagree": 0}, "on_each_pair's_order": {"agree": 17, "disagree": 1, "too_close_to_tell": 3}, "mean_difference": -0.771, "mean_absolute_difference_as_percent_of_the_mean_size": 0.9, "mean_absolute_difference_in_changes_between_members_as_percent_of_their_mean_size": 24.4}, "HSE06 against r²SCAN+rVV10": {"on_each_member's_sign": {"agree": 7, "disagree": 0}, "on_each_pair's_order": {"agree": 16, "disagree": 1, "too_close_to_tell": 4}, "mean_difference": 1.31, "mean_absolute_difference_as_percent_of_the_mean_size": 0.7, "mean_absolute_difference_in_changes_between_members_as_percent_of_their_mean_size": 19.8}}}, {"quantity": "the barrier on the lowest free path found, in meV per formula unit", "methods_and_checks": ["DFT, from structures that the learned potential PET-MAD proposed. Each semilocal functional has its own relaxations, and any other method is a single point on those of r²SCAN+rVV10. A film is a bulk cell, strained from its own composition's stress-free wurtzite phase. A barrier is its top over the starting state, so it leaves out the larger climb from any lower structure on the way. On a free path the rows of atoms needn't reverse in step, so its barrier depends on the cell's size. The main method is r²SCAN+rVV10. The other methods have only the saddle that is highest in the main one. Barriers have no measured values. The nearest checks against measurements follow, for r²SCAN+rVV10. The steepest slope of a uniform reversal's energy against its polarisation, in stress-free cells, against alloy films' coercive fields: 4.0 times as large on 9 values (mark 50%). This missed our marks. In clamped AlScN it's 6 times. Films switch by nuclei and moving walls. That slope's relative changes, against those of coercive fields: the changes are 39% off; 12 of 14 go the right way. This met our marks."], "members": [{"member": "Sc", "r²SCAN+rVV10": 107.4, "r²SCAN": 101.7, "PBEsol": 100.6, "LDA": 107.4, "HSE06": 99.7}, {"member": "B", "r²SCAN+rVV10": 113.3, "r²SCAN": 106.9, "PBEsol": 108.2, "LDA": 115.9, "HSE06": 105.2}, {"member": "Y", "r²SCAN+rVV10": 96.0, "r²SCAN": 90.6, "PBEsol": 90.4, "LDA": 96.5, "HSE06": 88.9}, {"member": "Gd", "r²SCAN+rVV10": 95.2, "r²SCAN": 89.8, "PBEsol": 89.6, "LDA": 95.8, "HSE06": 87.8}, {"member": "La", "r²SCAN+rVV10": 86.3, "r²SCAN": 81.1, "PBEsol": 81.0, "LDA": 86.4, "HSE06": 79.9}, {"member": "Lu", "r²SCAN+rVV10": 102.2, "r²SCAN": 96.6, "PBEsol": 95.9, "LDA": 102.6, "HSE06": 94.0}, {"member": "In", "r²SCAN+rVV10": 112.8, "r²SCAN": 106.4, "PBEsol": 105.6, "LDA": 113.2, "HSE06": 104.2}], "agreement": {"margin": 2.0, "all methods": {"on_each_member's_sign": {"agree": 7, "disagree": 0}, "on_each_pair's_order": {"agree": 19, "disagree": 0, "too_close_to_tell": 2}}, "r²SCAN against r²SCAN+rVV10": {"on_each_member's_sign": {"agree": 7, "disagree": 0}, "on_each_pair's_order": {"agree": 19, "disagree": 0, "too_close_to_tell": 2}, "mean_difference": -5.73, "mean_absolute_difference_as_percent_of_the_mean_size": 5.6, "mean_absolute_difference_in_changes_between_members_as_percent_of_their_mean_size": 4.6}, "PBEsol against r²SCAN+rVV10": {"on_each_member's_sign": {"agree": 7, "disagree": 0}, "on_each_pair's_order": {"agree": 19, "disagree": 0, "too_close_to_tell": 2}, "mean_difference": -5.99, "mean_absolute_difference_as_percent_of_the_mean_size": 5.9, "mean_absolute_difference_in_changes_between_members_as_percent_of_their_mean_size": 7.8}, "LDA against r²SCAN+rVV10": {"on_each_member's_sign": {"agree": 7, "disagree": 0}, "on_each_pair's_order": {"agree": 19, "disagree": 0, "too_close_to_tell": 2}, "mean_difference": 0.657, "mean_absolute_difference_as_percent_of_the_mean_size": 0.6, "mean_absolute_difference_in_changes_between_members_as_percent_of_their_mean_size": 7.0}, "HSE06 against r²SCAN+rVV10": {"on_each_member's_sign": {"agree": 7, "disagree": 0}, "on_each_pair's_order": {"agree": 19, "disagree": 0, "too_close_to_tell": 2}, "mean_difference": -7.64, "mean_absolute_difference_as_percent_of_the_mean_size": 7.5, "mean_absolute_difference_in_changes_between_members_as_percent_of_their_mean_size": 7.4}}}, {"quantity": "the polarisation that reverses by the layered hexagonal structure, in μC/cm²", "methods_and_checks": ["DFT, from structures that the learned potential PET-MAD proposed. Each semilocal functional has its own relaxations, and any other method is a single point on those of r²SCAN+rVV10. A film is a bulk cell, strained from its own composition's stress-free wurtzite phase. The nearest checks against measurements follow, for r²SCAN+rVV10. The polarisation, against the remanent one of AlScN, AlBN, AlYN, AlGdN, GaScN and ZnMgO films: 7% off on 15 values (mark 10%); the changes are 37% off; 6 of 6 go the right way. This met our marks."], "members": [{"member": "Sc", "r²SCAN+rVV10": 126.3, "r²SCAN": 125.8, "PBEsol": 126.1, "LDA": 128.6}, {"member": "B", "r²SCAN+rVV10": 134.6, "r²SCAN": 134.0, "PBEsol": 134.2, "LDA": 136.9}, {"member": "Y", "r²SCAN+rVV10": 123.0, "r²SCAN": 122.5, "PBEsol": 122.8, "LDA": 125.1}, {"member": "Gd", "r²SCAN+rVV10": 123.1, "r²SCAN": 122.6, "PBEsol": 122.8, "LDA": 125.2}, {"member": "La", "r²SCAN+rVV10": 122.5, "r²SCAN": 122.0, "PBEsol": 122.0, "LDA": 124.4}, {"member": "Lu", "r²SCAN+rVV10": 124.6, "r²SCAN": 124.2, "PBEsol": 124.5, "LDA": 126.9}, {"member": "In", "r²SCAN+rVV10": 127.5, "r²SCAN": 127.0, "PBEsol": 127.3, "LDA": 129.9}], "agreement": {"margin": 0.3, "all methods": {"on_each_member's_sign": {"agree": 7, "disagree": 0}, "on_each_pair's_order": {"agree": 20, "disagree": 0, "too_close_to_tell": 1}}, "r²SCAN against r²SCAN+rVV10": {"on_each_member's_sign": {"agree": 7, "disagree": 0}, "on_each_pair's_order": {"agree": 20, "disagree": 0, "too_close_to_tell": 1}, "mean_difference": -0.5, "mean_absolute_difference_as_percent_of_the_mean_size": 0.4, "mean_absolute_difference_in_changes_between_members_as_percent_of_their_mean_size": 1.2}, "PBEsol against r²SCAN+rVV10": {"on_each_member's_sign": {"agree": 7, "disagree": 0}, "on_each_pair's_order": {"agree": 20, "disagree": 0, "too_close_to_tell": 1}, "mean_difference": -0.271, "mean_absolute_difference_as_percent_of_the_mean_size": 0.2, "mean_absolute_difference_in_changes_between_members_as_percent_of_their_mean_size": 3.5}, "LDA against r²SCAN+rVV10": {"on_each_member's_sign": {"agree": 7, "disagree": 0}, "on_each_pair's_order": {"agree": 20, "disagree": 0, "too_close_to_tell": 1}, "mean_difference": 2.2, "mean_absolute_difference_as_percent_of_the_mean_size": 1.7, "mean_absolute_difference_in_changes_between_members_as_percent_of_their_mean_size": 4.3}}}]}